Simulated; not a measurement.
{"formula": "V3Pd13", "space_group": "Amm2", "property": "altermagnetism and spin splitting", "method": {"name": "r²SCAN", "program": "dft", "known_error": "Its classing of a given order agreed with a second analysis for all 137 antiferromagnets in our tests, so it is as sure as the calculated order and structure."}, "notes": ["In the calculated order, spins are parallel out to 2.91 Å, and opposed in all of the V2–V2 pairs at 3.74 Å and in none at 4.01 Å. An element's sites are numbered as they come in the structure. The real crystal's pattern can be another.", "The remaining notes are on the crystal's structure and ground state.", "r²SCAN can give a metal moments that are too large, or that the real one lacks, and can choose the wrong order."], "caution": "The crystal's structure or ground state is in some doubt; see the notes after the results.", "structure": {"cell": {"a": 7.746, "b": 7.698, "c": 7.862}, "sites": [["V", "2a", 0, 0, 0], ["V", "4c", 0.2588, 0, 0.2679], ["Pd", "2a", 0, 0, 0.5084], ["Pd", "2b", 0.5, 0, 0.0211], ["Pd", "2b", 0.5, 0, 0.5133], ["Pd", "4c", 0.2413, 0, 0.7653], ["Pd", "4d", 0, 0.2321, 0.2576], ["Pd", "4e", 0.5, 0.2463, 0.2663], ["Pd", "8f", 0.2459, 0.2439, 0.015]], "relaxed_in": "r²SCAN", "starting_structure": "a calculated one from the Alexandria database"}, "values": {"is_altermagnet": false, "largest_spin_moment_within_a_sphere_μB": 1.62}, "ground_state": {"method": "r²SCAN", "program": "dft", "energy_above_hull_meV_per_atom": 21, "magnetic_order": "antiferromagnetic", "kind_of_order_is_decided_in_this_method": false}, "notes_on_the_results": {"notes": ["It isn't an altermagnet, since a translation takes one spin's atoms to the other's, which makes the two spins' bands the same at every k-point. None of the orders that were searched is one.", "The remaining notes are on the crystal's structure and ground state.", "The magnetic order is undecided, since the lowest states are too close to rank with confidence."]}}